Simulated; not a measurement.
{"formula": "InVF2", "space_group": "R-3m", "property": "orbital make-up of the electronic states", "method": {"name": "r²SCAN+U+rVV10 (U = 1 eV on V), with Löwdin's projections of the states", "program": "our DFT code", "known_error": "In our tests on eleven compounds of Cr to Ni, VASP's U, which acts on other orbitals than our DFT code's, gave the d states 1 to 9 points more of the valence edge, in one made the lowest empty state another band's, and moved the d states' centre up by up to 0.4 eV and the anion's p down by up to 0.6 in the five where those were compared, while another choice of orbitals often changes a share by 10 to 60% of itself."}, "notes": ["Our DFT code projects the states on free atoms' orbitals, made orthogonal by Löwdin's method, and our own script averages over energy, so counts and shares are approximate.", "A shell's centre is the mean energy of the middle 80% of its filled states, over all its element's atoms, and its marks are the means around their 10% and 90% points. Its count includes its share of the bonds, so a formally empty shell has one too.", "What a shell has below the lowest energy that is counted, as in the 2s bands of N, O and F, is left out, so its count can be short.", "Energies are from the Fermi level, and states are counted down to −12 eV, or −17 for In 5s. A shell may have gaps between its marks, so its centre is a mean and needn't be a level. Weight in a distant band can pull a mark far out, and the centre too.", "The U lowers the filled states of the shell that it acts on and raises the empty ones, so these figures depend on its size.", "Densities of states are of both spins, and are converged to about 5%, except beside narrow peaks and in dips. Those at the Fermi level are averaged over about 0.1 eV, so beside a steep edge they take in its tail.", "The rest of the states lies in shells that aren't named, such as most elements' outer s, or in no orbital, as between the atoms. Most metals' empty p shells aren't projected on, so their neighbours' counts and shares take in part of that weight.", "These states are calculated without spin–orbit coupling, which would split In 5p.", "The remaining notes are on the crystal's structure and ground state.", "r²SCAN+U+rVV10 can choose the wrong magnetic order, or give one to a crystal that really has none."], "caution": "The crystal's structure or ground state is in some doubt; see the notes after the results.", "structure": {"cell": {"a": 3.198, "c": 24.943}, "sites": [["In", "3a", 0, 0, 0], ["V", "3b", 0, 0, 0.5], ["F", "6c", 0, 0, 0.1276]], "relaxed_in": "r²SCAN+U+rVV10 (U = 1 eV on V)", "starting_structure": "a calculated one from the Alexandria database"}, "values": {"filled_shells": {"In 5s": {"electrons_per_atom": 1.4, "centre_eV": -4.67, "lower_mark_eV": -7.8, "upper_mark_eV": -1.3}, "In 5p": {"electrons_per_atom": 1.6, "centre_eV": -2.89, "lower_mark_eV": -7.1, "upper_mark_eV": -0.3}, "V 3d": {"electrons_per_atom": 3.4, "centre_eV": -2.65, "lower_mark_eV": -8.6, "upper_mark_eV": -1.8}, "F 2p": {"electrons_per_atom": 5.6, "centre_eV": -8.29, "lower_mark_eV": -9.2, "upper_mark_eV": -7.4}}, "states_at_the_fermi_level_per_eV_per_atom": 0.16, "mean_states_per_eV_per_atom_in_ranges_from_the_fermi_level": {"−1.5 to 0 eV": 0.15, "−0.3 to 0 eV": 0.17, "0 to 0.3 eV": 0.17, "0 to 1.5 eV": 0.18}, "shares_at_the_fermi_level_percent": {"In 5p": 76, "In 5s": 15, "V 3d": 2, "F 2p": 2, "the rest": 5}, "states_at_the_fermi_level_per_eV_per_atom_of_its_element": {"In 5s": 0.1, "In 5p": 0.5, "V 3d": 0.012, "F 2p": 0.005}}, "ground_state": {"method": "r²SCAN+U+rVV10", "program": "our DFT code", "energy_above_hull_meV_per_atom": 211, "magnetic_order": "antiferromagnetic"}, "notes_on_the_results": {"notes": ["Within 1.5 eV of the Fermi level the density of states, per eV and atom and averaged over about 0.1 eV, is highest (0.21) at +1.10 eV. Within 1.5 eV of the Fermi level it is lowest (0.083) at −1.45 eV.", "The remaining notes are on the crystal's structure and ground state.", "The crystal's strongest bonds, judged by their lengths, formed layers before its relaxation, and now form a three-dimensional network.", "In its magnetic order, a distortion strains the crystal by up to 1.1%, which is averaged out in the structure that is given.", "The electrons with a U may settle in several states, and this is the lowest that a search found in this cell.", "The crystal comes out as a metal with its U, which suits insulators: a U favours moments, and an order of charges or orbitals that would open a gap can be missed."]}, "run_times": {"this_property": ["Our DFT code, r²SCAN+U+rVV10 single point with density of states (8 atoms, 847 k-points, 5,292-point k-mesh for the density of states, spin-polarised): 2.5 min on 16 vCPUs (AMD EPYC)."]}}